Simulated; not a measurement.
{"formula": "CoTe2", "space_group": "Pnnm", "property": "electron–phonon coupling and superconductivity", "method": {"name": "An attempt at harmonic phonons and their coupling to the electrons by linear response in r²SCAN, without spin–orbit coupling, and then at the isotropic Eliashberg equations, with an assumed μ* of 0.13, the conventional value (arXiv:cond-mat/9604124), which we take at the phonons' root mean square energy", "program": "dft", "known_error": "In our tests on 39 superconductors it gave 0.3 to 5.5 times the measured transition temperature, and typically 1.3 times, on 20 its λ was typically 1.5 times the value inferred from experiment, and a few metals that hardly superconduct, or don't, got transitions of up to 12 K."}, "notes": ["Spin fluctuations are left out, and if they are strong here they would lower the transition, or remove it.", "The remaining notes are on the crystal's structure and ground state.", "r²SCAN can give a metal moments that are too large, or that the real one lacks, and can choose the wrong order."], "caution": "Some of these results are doubtful; see the notes after them.", "structure": {"cell": {"a": 5.328, "b": 6.398, "c": 3.938}, "sites": [["Co", "2a", 0, 0, 0], ["Te", "4g", 0.2197, 0.3657, 0]], "relaxed_in": "r²SCAN", "starting_structure": "a measured one from the Crystallography Open Database"}, "values": {"electron_phonon_coupling_lambda": null, "superconducting_temperature_K": null}, "measured": ["The measured Sommerfeld coefficient is 12.45 mJ/K² per mole of formula units, below 7 K, from the heat capacity, on a single crystal (Siegfried et al., arXiv:2208.13334, 2022).", "A measured coefficient includes the enhancement of the electrons' mass by phonons and by spin fluctuations."], "ground_state": {"method": "r²SCAN", "program": "dft", "energy_above_hull_meV_per_atom": 0, "magnetic_order": "ferromagnetic"}, "notes_on_the_results": {"notes": ["No value is given. The ground state has moments, which a run in PBEsol didn't keep, and this calculation is of the crystal without them.", "The run for the linear response has 4.0 times as many states at the Fermi level as the ground state's, so its coupling could be that of another state. Relaxed again, its volume is 2.8% smaller. The run's numbers follow all the same. They may be far off.", "The DFT code relaxed the crystal again in r²SCAN, where its volume is 2.8% smaller. Linear response gave its harmonic phonons and their coupling to the electrons, on a mesh that stands for a supercell 12 Å wide. The electrons' smearing of 0.4 eV, with which the phonons were calculated, can hide a weak charge-density wave. For the sums over the Fermi surface, the phonons and their coupling were interpolated onto a much denser mesh.", "Coupling: λ = 0.46, with 1.01 states per eV per atom at r²SCAN's Fermi level. The density of states is averaged over much less than 0.1 eV, and a mean over that range differs from it. The phonons that couple have a logarithmic mean of 15.0 meV and a root mean square of 17.3 meV, so λ⟨ω²⟩ = 138 meV². That product goes inversely as the mass of the atoms that move, so it weighs light atoms most, and compares the strength of scattering only between crystals of like masses. The highest phonon is 27.8 meV.", "Phonons under 15.4 meV give half of λ. By wavevector, the 43% of the zone that couples most strongly gives half. The three lowest of the 18 branches give 24%. By the atoms that move, Co gives 0.15 and Te gives 0.31.", "Transition: the isotropic Eliashberg equations give 0.70 K with an assumed repulsion of μ* = 0.13 at the phonons' root mean square energy, 1.3 K with 0.10 and 0.31 K with 0.16. McMillan's formula gives 0.80 K, and Allen and Dynes's 0.82 K.", "The anisotropic equations, which let the gap vary over the Fermi surface as it can in a clean crystal, and follow the density of states away from the Fermi level, give 0.94 K. At a quarter of that temperature, the middle 90% of the states at the Fermi level have gaps of 0.095 to 0.185 meV, a spread of 68% of their mean. With a transition under 1 K, that spread is unsure, and isn't among the values.", "The coupling makes the electrons 1 + λ = 1.46 times as heavy, and with that their heat capacity over the temperature is γ = 10.41 mJ/(mol K²) per formula unit. The bands alone give a plasma energy of E = 3.8 eV and a Fermi speed of v = 0.34 × 10⁶ m/s, in the mean over directions. Without defects, the London penetration depth is then ħc√(1 + λ)/E = 63 nm. Mitrović's fit gives a superconducting gap of Δ = 0.107 meV for the isotropic transition, and so a coherence length of ħv/(πΔ(1 + λ)) = 460 nm.", "With an eighth of the points on the mesh for the Fermi surface, λ comes out within 1%, and the transition within 0.1 K. The full mesh's density of states is within 3% of the converged one. The phonons' own mesh wasn't refined. At q = (0, 0, 0.5), q = (0, 0.5, 0), q = (0, 0.5, 0.5), q = (0.5, 0, 0.5), q = (0.5, 0.5, 0) and q = (0.5, 0.5, 0.5) in the reciprocal axes of the cell that is given, where a distortion would double the primitive cell, the phonons are merely interpolated, so an instability there could be missed."]}, "run_times": {"this_property": ["r²SCAN single point, 2 runs (6 atoms): 4 s (72 k-points) and 17 s (672 k-points) on 4 vCPUs.", "r²SCAN relaxation (6 atoms, 280 k-points, 6 steps): 23 s on 4 vCPUs (AMD EPYC).", "r²SCAN DFPT electron–phonon coupling with its ground state, Boltzmann resistivity and Eliashberg equations (6 atoms, 324 k-points, 12-point q-mesh, 6,144-point fine k- and q-mesh): 22 min on 60 vCPUs (Intel Xeon).", "Together these used 22 vCPU-hours."]}}